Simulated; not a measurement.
{"formula": "Mo2CoB2", "space_group": "Immm", "property": "phonon spectrum", "method": {"name": "harmonic phonons by finite displacements in r²SCAN", "program": "The DFT code for the forces and phonopy 4.13 for the interpolation, with our own scripts for the force constants and sums", "known_error": "In our tests on crystals that r²SCAN makes metals without moments, the entropy at 298 K was typically 2% from the measured one and at worst 13% too low (13 crystals), the highest optical frequency at Γ, without any longitudinal shift, typically 4% and at worst 14% (14), and the zone's boundary wasn't tested."}, "notes": ["The force constants are from frozen waves at 12 distinct wavevectors, on a superlattice that is at least 11 Å across.", "The electrons are smeared by 0.15 eV, which weakens any anomaly that comes from the Fermi surface.", "The sums over the modes are given whether or not the crystal survives to each temperature, and leave out anharmonicity, thermal expansion and the electrons' part.", "The k-points can move a metal's low modes far: in our tests a denser mesh raised one by half in one metal, and made a large imaginary one real in another.", "An instability that the Fermi surface causes between the calculated wavevectors could be missed, as could a weak one to a uniform strain.", "The Debye temperature is that of a Debye spectrum with the same mean frequency, and can lie far from the usual one, which rests on the sound waves.", "The dispersion's lines are in the reciprocal axes of the conventional cell, and run from Γ up to the wave that doubles the primitive cell. A point with * is interpolated, which is least sure for the lowest branches, and can make a real mode imaginary.", "Wavevectors q are in the reciprocal axes of the conventional cell."], "structure": {"cell": {"a": 3.154, "b": 4.538, "c": 7.08}, "sites": [["Mo", "4i", 0, 0, 0.2993], ["Co", "2b", 0, 0.5, 0.5], ["B", "4g", 0, 0.2943, 0]], "relaxed_in": "r²SCAN", "starting_structure": "a calculated one from the Materials Project"}, "values": {"has_imaginary_modes": false, "highest_frequency_cm-1": 676, "optical_frequencies_at_gamma_cm-1": [221, 222, 234, 268, 270, 285, 455, 498, 501, 617, 630, 634], "frequencies_at_zone_boundary_cm-1": {"q = (1/2, 0, 1/2)": [174, 189, 194, 209, 237, 240, 244, 267, 285, 482, 482, 500, 603, 654, 670], "q = (1/2, 1/2, 0)": [175, 182, 194, 198, 217, 233, 244, 264, 268, 481, 484, 497, 631, 635, 676], "q = (0, 0, 1)": [177, 182, 187, 191, 197, 211, 258, 266, 284, 459, 511, 515, 598, 627, 639], "q = (0, 1/2, 1/2)": [179, 183, 186, 189, 211, 221, 224, 266, 305, 495, 507, 509, 598, 621, 627]}, "dispersion_cm-1": {"(ζ, 0, 0)": {"ζ = 0": [0, 0, 0, 221, 222, 234, 268, 270, 285, 455, 498, 501, 617, 630, 634], "ζ = 1/4*": [128, 129, 182, 207, 216, 218, 255, 260, 286, 466, 487, 497, 603, 638, 641], "ζ = 1/2": [189, 193, 197, 207, 231, 236, 259, 262, 284, 482, 482, 500, 607, 652, 670], "ζ = 3/4*": [185, 186, 202, 208, 210, 228, 253, 279, 280, 466, 504, 514, 622, 644, 647], "ζ = 1": [177, 182, 187, 191, 197, 211, 258, 266, 284, 459, 511, 515, 598, 627, 639]}, "(0, ζ, 0)": {"ζ = 0": [0, 0, 0, 221, 222, 234, 268, 270, 285, 455, 498, 501, 617, 630, 634], "ζ = 1/4*": [86, 91, 142, 217, 222, 230, 250, 266, 296, 472, 496, 504, 618, 618, 633], "ζ = 1/2": [147, 159, 200, 215, 216, 216, 232, 266, 303, 498, 505, 512, 595, 619, 626], "ζ = 3/4*": [176, 187, 189, 195, 198, 208, 255, 263, 300, 482, 503, 518, 607, 619, 625], "ζ = 1": [177, 182, 187, 191, 197, 211, 258, 266, 284, 459, 511, 515, 598, 627, 639]}, "(0, 0, ζ)": {"ζ = 0": [0, 0, 0, 221, 222, 234, 268, 270, 285, 455, 498, 501, 617, 630, 634], "ζ = 1/4*": [58, 60, 94, 217, 221, 234, 253, 278, 284, 456, 500, 501, 615, 633, 634], "ζ = 1/2": [110, 114, 173, 210, 219, 227, 231, 281, 283, 458, 503, 506, 610, 632, 638], "ζ = 3/4*": [151, 156, 201, 204, 207, 216, 234, 276, 283, 459, 510, 511, 602, 629, 640], "ζ = 1": [177, 182, 187, 191, 197, 211, 258, 266, 284, 459, 511, 515, 598, 627, 639]}}, "density_of_states": {"bin_width_cm-1": 40, "percent_of_modes": [0, 0, 1, 4, 15, 22, 12, 5, 0, 0, 0, 3, 17, 0, 1, 12, 7]}, "mean_frequency_cm-1": 355, "mean_frequency_by_element_cm-1": {"Mo": 218, "Co": 246, "B": 548}, "debye_temperature_of_the_mean_frequency_K": 682, "widest_gap_cm-1": 150, "branch_groups": [{"branches": 9, "range_cm-1": [0, 305], "kinetic_energy_percent": {"Mo": 65, "Co": 32}}, {"branches": 3, "range_cm-1": [455, 518], "kinetic_energy_percent": {"B": 95}}, {"branches": 3, "range_cm-1": [594, 676], "kinetic_energy_percent": {"B": 97}}], "zero_point_energy_meV_per_atom": 66.1, "vibrational_free_energy_meV_per_atom": {"50 K": 66, "100 K": 65, "200 K": 58, "298 K": 43, "600 K": -39, "1000 K": -203}, "vibrational_entropy_J_per_K_mol_atoms": {"50 K": 0.4, "100 K": 3.3, "200 K": 11.1, "298 K": 18.0, "600 K": 33.1, "1000 K": 45.2}, "isochoric_heat_capacity_J_per_K_mol_atoms": {"50 K": 1.5, "100 K": 7.4, "200 K": 15.2, "298 K": 19.2, "600 K": 23.2, "1000 K": 24.3}, "isochoric_specific_heat_at_298_K_J_per_g_K": 0.353, "mean_on_site_force_constant_N_per_m": {"Mo": 291, "Co": 230, "B": 198}, "rms_displacement_along_one_axis_at_298_K_Å": {"Mo": 0.046, "Co": 0.053, "B": 0.065}, "rms_displacement_along_one_axis_at_0_K_Å": {"Mo": 0.029, "Co": 0.036, "B": 0.055}, "rms_displacement_by_axis_at_298_K_Å": {"Mo": {"a": 0.047, "b": 0.047, "c": 0.045}, "Co": {"a": 0.059, "b": 0.048, "c": 0.052}, "B": {"a": 0.059, "b": 0.066, "c": 0.068}}}, "ground_state": {"method": "r²SCAN", "program": "dft", "energy_above_hull_meV_per_atom": 0, "magnetic_order": "none"}, "notes_on_the_results": {"notes": ["The zone's boundary is listed only where a wave doubles the cell. The softest mode there has 51% of its kinetic energy on Co and 45% on Mo. Co moves furthest."]}, "run_times": {"this_property": ["r²SCAN single point, 55 runs: from 13 s (5 atoms, 1,920 k-points) to 65 s (20 atoms, 480 k-points) on 16 vCPUs (AMD EPYC), summing to 36 min.", "phonopy, phonon spectrum and thermal properties from given force constants (5 atoms): 2 s on 4 vCPUs (AMD EPYC).", "phonopy, phonon density of states from given force constants (5 atoms): 1 s on 4 vCPUs (AMD EPYC).", "phonopy, phonon dispersion from given force constants (5 atoms): 2 s on 4 vCPUs (AMD EPYC).", "Together these used 9.7 vCPU-hours."]}}